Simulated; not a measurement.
{"formula": "CaLaRh4In2", "space_group": "P-6m2", "property": "electric field gradients and quadrupole couplings", "method": {"name": "r²SCAN", "program": "dft", "known_error": "In our tests on 74 crystals, 83 quadrupole couplings of various elements lay typically 10% from the measured ones, and within 25% four times in five, though small ones can be far off."}, "notes": ["The gradients are for atoms at rest. Vzz is the tensor's principal value of largest size. A coupling is the size of eQVzz/h, for the isotope's tabulated quadrupole moment Q (Stone, IAEA, INDC(NDS)-0833, 2021). A site's number counts its element's sites in the structure's order.", "Spin–orbit coupling is left out, which can move the gradients at and beside In. In our tests it moved some heavy elements' by next to nothing, and Bi's in Bi₂Se₃ by over half."], "caution": "Some of these results are doubtful; see the notes after them.", "values": {"sites": {"Ca": {"Vzz_1e21_V_per_m2": -3.41, "asymmetry": 0.0, "isotope": "43Ca", "quadrupole_coupling_size_MHz": 3.37, "highest_NQR_line_MHz": 0.722}, "La": {"Vzz_1e21_V_per_m2": -1.62, "asymmetry": 0.0, "isotope": "139La", "quadrupole_coupling_size_MHz": 8.05, "highest_NQR_line_MHz": 1.73}, "Rh1": {"Vzz_1e21_V_per_m2": 1.61, "asymmetry": 0.0}, "Rh2": {"Vzz_1e21_V_per_m2": 5.38, "asymmetry": 0.0}, "In": {"Vzz_1e21_V_per_m2": 16.7, "asymmetry": 0.0, "Vzz_axis": "along c", "isotope": "115In", "quadrupole_coupling_size_MHz": 311, "highest_NQR_line_MHz": 51.8}}}, "structure": {"cell": {"a": 4.548, "c": 9.142}, "sites": [["Ca", "1a", 0, 0, 0], ["La", "1d", "1/3", "2/3", 0.5], ["Rh", "2g", 0, 0, 0.3309], ["Rh", "2h", "1/3", "2/3", 0.1887], ["In", "2i", "2/3", "1/3", 0.2399]], "relaxed_in": "r²SCAN", "starting_structure": "a calculated one from the Open Quantum Materials Database"}, "ground_state": {"method": "r²SCAN", "program": "dft", "energy_above_hull_meV_per_atom": 108, "magnetic_order": "none"}, "notes_on_the_results": {"notes": ["By Löwdin's projections, In's p orbital along the axis of Vzz holds 0.64 electrons, and the two across it 0.72 each on average. These counts move charge from anions to cations, so they compare only between sites with like neighbours, and to about 0.03 electron. In our tests an imbalance of under 0.2 electron followed the gradient poorly.", "At Ca, La, Rh1 and Rh2, a coarser mesh of k-points may change the gradient by up to a quarter, or by 0.04 × 10²¹ V/m² where it is small."]}, "run_times": {"this_property": ["r²SCAN single point with electric field gradients (8 atoms, 2,916 k-points): 11 s on 16 vCPUs (AMD EPYC).", "r²SCAN single point with electric field gradients (8 atoms, 1,372 k-points): 43 s on 4 vCPUs (Intel Xeon).", "r²SCAN single point (8 atoms, 726 k-points): 38 s on 4 vCPUs (Intel Xeon).", "Together these used 8.3 vCPU-minutes."]}}